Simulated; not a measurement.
{"formula": "BaAg2ZnF8", "space_group": "P-1", "property": "electric field gradients and quadrupole couplings", "method": {"name": "r²SCAN", "program": "dft", "known_error": "In our tests on 74 crystals, none a known magnet or with a U, 83 quadrupole couplings lay typically 10% from the measured ones, but small ones can be far off, and in four salts with nearly degenerate d orbitals Fe's Mössbauer splittings were mostly 1.6 to 3 times too large."}, "notes": ["The gradients are for atoms at rest. Vzz is the tensor's principal value of largest size. A coupling is the size of eQVzz/h, for the isotope's tabulated quadrupole moment Q (Stone, IAEA, INDC(NDS)-0833, 2021). A site's number counts its element's sites in the structure's order.", "The gradients are those of the magnetic state, whose order, uneven filling of the orbitals or slight distortion can give a site a gradient or an asymmetry that the structure's symmetry forbids. Where it makes a site's atoms differ, the largest is given. An NQR line leaves out the hyperfine field of that order, which would split it.", "The remaining notes are on the crystal's structure and ground state.", "r²SCAN can choose the wrong magnetic order, or give one to a crystal that really has none."], "caution": "Some of these results are doubtful; see the notes after them.", "values": {"sites": {"Ag": {"Vzz_1e21_V_per_m2": -9.81, "asymmetry": 0.42}, "Ba": {"Vzz_1e21_V_per_m2": 13.5, "asymmetry": 0.84, "isotope": "137Ba", "quadrupole_coupling_size_MHz": 77.3, "highest_NQR_line_MHz": 42.9}, "Zn": {"Vzz_1e21_V_per_m2": -3.09, "asymmetry": 0.99, "isotope": "67Zn", "quadrupole_coupling_size_MHz": 9.12, "highest_NQR_line_MHz": 2.42}, "F1": {"Vzz_1e21_V_per_m2": 11.8, "asymmetry": 0.4}, "F2": {"Vzz_1e21_V_per_m2": 9.46, "asymmetry": 0.61}, "F3": {"Vzz_1e21_V_per_m2": 12.9, "asymmetry": 0.54}, "F4": {"Vzz_1e21_V_per_m2": 10.3, "asymmetry": 0.22}}}, "structure": {"cell": {"a": 4.574, "b": 5.212, "c": 7.721, "alpha": 84.26, "beta": 91.31, "gamma": 87.13}, "sites": [["Ag", "2i", 0.4709, 0.4885, 0.2841], ["Ba", "1a", 0, 0, 0], ["Zn", "1b", 0, 0, 0.5], ["F", "2i", 0.1296, 0.7657, 0.3152], ["F", "2i", 0.1587, 0.7692, 0.7221], ["F", "2i", 0.3369, 0.2309, 0.4859], ["F", "2i", 0.4532, 0.2685, 0.9402]], "relaxed_in": "r²SCAN", "starting_structure": "a calculated one from the Alexandria database"}, "ground_state": {"method": "r²SCAN", "program": "dft", "energy_above_hull_meV_per_atom": 62, "magnetic_order": "antiferromagnetic"}, "notes_on_the_results": {"notes": ["Where the asymmetry is near 1, Vzz's sign and axis say little.", "The remaining notes are on the crystal's structure and ground state.", "Without a U, the gap in r²SCAN of a compound with moments on an open d shell can be several times too narrow."]}, "run_times": {"this_property": ["r²SCAN single point with electric field gradients (24 atoms, 112 k-points, spin-polarised): 42 s on 16 vCPUs (AMD EPYC)."]}}